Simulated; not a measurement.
{"formula": "BiO(IO3)", "space_group": "Pca2_1", "property": "the band gap in the modified Becke–Johnson potential, a semilocal stand-in for a hybrid", "method": {"name": "the mBJ potential, starting from the crystal as relaxed in r²SCAN+rVV10", "program": "VASP 6.6.1", "run_in": "mBJ", "in_general": "Tran and Blaha's potential (2009) is made for gaps. It is self-consistent on the ground state's structure and magnetic order, without spin–orbit coupling. In our tests against measured gaps, it erred by 0.2 eV without bias for 29 common s–p semiconductors, where r²SCAN was 0.55 too low. mBJ averaged 0.7 too low for wide-gap insulators, 0.4 for empty d shells and 1.3 for copper(I). Open d shells can be far off. VASP gives the potential and its levels, and our own scripts find the band edges.", "caveats": ["The authors of mBJ fitted its two parameters to the measured band gaps of 23 solids, and this crystal may have been among them."]}, "values": {"band_gap_in_mBJ_in_eV": 3.4, "excess_of_the_least_direct_gap_over_the_band_gap_in_mBJ_in_eV": 0.2}, "structure": {"cell": {"a": 5.621, "b": 11.016, "c": 5.702}, "sites": [["Bi", "4a", 0.016, 0.1102, 0], ["I", "4a", 0.0021, 0.368, 0.4776], ["O", "4a", 0.1177, 0.2189, 0.3859], ["O", "4a", 0.1531, 0.7017, 0.227], ["O", "4a", 0.2398, 0.001, 0.7359], ["O", "4a", 0.2418, 0.4315, 0.1342]], "relaxed_in": "r²SCAN+rVV10", "starting_structure": "a measured one from the Crystallography Open Database"}, "notes_on_the_results": {"notes": ["Band gap in mBJ, by VASP, on the structure that r²SCAN+rVV10 gave: 3.40 eV, indirect, from a point near k = (0.39, 0.47, 0) to the zone-boundary point k = (0, 0.5, 0). The least direct gap is 3.61 eV, at the zone-boundary point k = (0, 0.5, 0). Here k is in the reciprocal axes of the conventional cell.", "The potential's strength c, which follows from the cell's mean of |∇ρ|/ρ, is 1.40. Becke and Johnson's own potential has c = 1.", "Band gap in r²SCAN+rVV10 itself, by our DFT code in the ground state: 2.77 eV, indirect, from a point near k = (0.41, 0.49, 0) to the zone-boundary point k = (0, 0.5, 0)."]}, "run_times": {"this_calculation": ["VASP, mBJ ground state and band-edge search (24 atoms, 24 k-points): 9.4 min on 16 vCPUs (AMD EPYC)."]}}